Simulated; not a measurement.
{"formula": "NaLiWS4", "space_group": "Cmcm", "property": "orbital make-up of the electronic states", "method": {"name": "r²SCAN+rVV10, with Löwdin's projections of the states", "program": "our DFT code", "known_error": "In our tests on 61 crystals, our DFT code and VASP agreed within 0.05 eV on a centre and 1 point on a share nine times in ten, but another choice of orbitals often changes a share by 10 to 60% of itself, and typically moves a centre by 0.1 eV, or by 0.3 for an early metal's d and 0.7 for a metal's p."}, "notes": ["Our DFT code projects the states on free atoms' orbitals, made orthogonal by Löwdin's method, and our own script averages over energy, so counts and shares are approximate.", "A shell's centre is the mean energy of the middle 80% of its filled states, over all its element's atoms, and its marks are the means around their 10% and 90% points. Its count includes its share of the bonds, so a formally empty shell has one too.", "Energies are from the valence-band top, and states are counted down to −17 eV. A shell may have gaps between its marks, so its centre is a mean and needn't be a level. Weight in a distant band can pull a mark far out, and the centre too.", "The shares of the highest filled and the lowest empty state are means over any states that are degenerate with them. Those within 0.3 eV can differ, since a flatter band nearby can outweigh that state.", "The rest of the states lies in shells that aren't named, such as most elements' outer s, or in no orbital, as between the atoms. Most metals' empty p shells aren't projected on, so their neighbours' counts and shares take in part of that weight.", "These states are calculated without spin–orbit coupling, which would split W 5d.", "The remaining notes are on the crystal's structure and ground state.", "The gap in r²SCAN+rVV10 is typically 20 to 30% too narrow, by our tests."], "values": {"filled_shells": {"W 5d": {"electrons_per_atom": 4.5, "centre_eV": null, "lower_mark_eV": null, "upper_mark_eV": -2.4}, "S 3p": {"electrons_per_atom": 4.7, "centre_eV": -2.07, "lower_mark_eV": -3.6, "upper_mark_eV": -0.6}}, "shares_within_0.3_eV_of_the_valence_band_top_percent": {"S 3p": 97, "W 5d": 2, "the rest": 1}, "shares_within_0.3_eV_of_the_conduction_band_bottom_percent": {"W 5d": 57, "S 3p": 32, "the rest": 12}, "shares_of_the_highest_filled_state_percent": {"S 3p": 99, "W 5d": 1}, "shares_of_the_lowest_empty_state_percent": {"W 5d": 59, "S 3p": 30, "the rest": 11}}, "structure": {"cell": {"a": 7.538, "b": 11.241, "c": 7.917}, "sites": [["Na", "4a", 0, 0, 0], ["Li", "4c", 0, 0.3635, 0.25], ["W", "4c", 0, 0.6357, 0.25], ["S", "8f", 0, 0.2533, 0.5243], ["S", "8g", 0.2331, 0.517, 0.25]], "relaxed_in": "r²SCAN+rVV10", "starting_structure": "a calculated one from the Alexandria database"}, "ground_state": {"method": "r²SCAN+rVV10", "program": "our DFT code", "energy_above_hull_meV_per_atom": 61, "magnetic_order": "none"}, "notes_on_the_results": {"notes": ["Part of W 5d lies far down, among the s bands, which pull its lower mark down to −8.3 eV, and can pull its centre too, which comes out at −3.32 eV, so neither is given as a value."]}, "run_times": {"this_property": ["Our DFT code, r²SCAN+rVV10 single point with density of states (14 atoms, 4×4×4 k-mesh, 567-point k-mesh for the density of states): 12 s on 16 vCPUs (AMD EPYC)."]}}